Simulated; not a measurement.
{"formula": "HgSe", "space_group": "F-43m", "property": "relaxed structure and ground state", "method": {"name": "SCAN", "program": "VASP 6.6.1", "in_general": "The crystal is relaxed with density functional theory in VASP, a plane-wave PAW code, using SCAN, a meta-GGA functional, with spin. DFT starts from a learned potential's guess (PET-MAD or PET-OMat) where that lies near the starting structure, and from the starting structure too where the guess goes far. A few collinear magnetic orders are tried wherever a moment survives, and the relaxation keeps the starting symmetry unless such an order lowers it. All this is at 0 K, for perfectly ordered crystals, without zero-point energy, spin–orbit coupling, a Hubbard U or long-range dispersion forces. VASP gives the energies, forces and stresses, and our own optimiser moves the atoms and the cell, with the stress corrected for the finite cutoff."}, "values": {"volume_Å3_per_atom": 29.03, "density_g_per_cm3": 7.99, "formation_energy_eV_per_atom": -0.188, "band_gap_eV": 0.0, "magnetic_order": "none"}, "structure": {"cell": {"a": 6.147}, "sites": [["Hg", "4a", 0, 0, 0], ["Se", "4c", 0.25, 0.25, 0.25]], "relaxed_in": "SCAN", "starting_structure": "a measured one from the Crystallography Open Database", "before_relaxation": {"space_group": "F-43m", "cell": {"a": 6.072}, "sites": [["Hg", "4a", 0, 0, 0], ["Se", "4c", 0.25, 0.25, 0.25]]}}, "measured": ["Measured at an unlisted temperature: a = 6.084 Å (Earley, American Mineralogist 35, 337, 1950; COD 9000047). The relaxed volume is 3.1% larger.", "The calculation began from the structure of COD 1538962 (Inorganic Materials (USSR) 25, 198, 1989)."], "notes_on_the_results": {"notes": ["Relaxed HgSe: space group F-43m, 2 atoms in the primitive cell, 29.03 Å³ per atom, 7.99 g/cm³", "Neighbours: Hg has 4 Se at 2.66 Å [HgSe₄ tetrahedron]. Se has 4 Hg at 2.66 Å.", "Formation energy: −0.188 eV per atom, from simple cubic Hg (space group Pm-3m; SCAN puts this form 1 meV per atom lower than α-Hg) and trigonal Se (space group P3_121).", "Magnetism: no moments. No lower state came from starting with parallel spins.", "Band gap (SCAN): none, or under 0.05 eV, as the valence and conduction bands touch or nearly do. The density of states at the Fermi level, averaged over about 0.1 eV, is under 0.02 per eV per atom."]}, "run_times": {"this_calculation": ["VASP, SCAN single point, 3 runs (2 atoms, light settings): from 21 s (9×9×9 k-mesh) to 46 s (5×5×5 k-mesh, spin-polarised) on 4 vCPUs, summing to 1.8 min.", "The learned potential PET-OMat, finite-difference Hessian to precondition DFT's relaxation, 2 runs (2 atoms): 9 to 10 s each on 4 vCPUs (AMD EPYC).", "VASP, SCAN relaxation, 2 runs (2 atoms, 3 steps): 66 s (9×9×9 k-mesh) and 2.3 min (12×12×12 k-mesh) on 4 vCPUs.", "VASP, SCAN single point with band energies (2 atoms, 9×9×9 k-mesh, bands at 302 k-points): 2.1 min on 4 vCPUs (Intel Xeon).", "Together these used 30 vCPU-minutes."]}}